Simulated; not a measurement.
{"formula": "C19H12ClN3O", "space_group": "P-1", "property": "refractive index and optical absorption", "method": {"name": "r²SCAN+rVV10 by independent particles, moved to HSE06's gap, without excitons, local fields, phonons or spin–orbit coupling", "program": "dft", "known_error": "In our tests on three crystals of molecules or rare-gas atoms the refractive index was 6 to 9% too high, partly because their relaxed cells are denser than the measured ones."}, "notes": ["Local fields, which are strong in a molecule or a molecular ion, would lower the index most along its bonds, and can halve the birefringence, though they hardly changed a carbonate's.", "The onsets rest on HSE06's gap, which is too narrow in such crystals, and leave out excitons, which lower a real edge and so take back much of that error, or reverse it. In our two tests, that gap lay 0.3 and 0.4 eV above the measured edge of absorption.", "Coordinates of k are in the reciprocal axes of the conventional cell.", "The remaining notes are on the crystal's structure and ground state.", "In a crystal of molecules, the gap in r²SCAN+rVV10 was typically 35 to 45% narrower than by G₀W₀ in our tests."], "values": {"refractive_index_at_long_wavelengths": 2.0, "electronic_permittivity": 3.98, "refractive_index_at_589_nm": 2.15, "refractive_index_at_589_nm_by_polarisation": {"at 24° from c": 1.58, "at 23° from b": 2.26, "at 36° from a": 2.5}, "birefringence_at_long_wavelengths": 0.704, "birefringence_at_589_nm": 0.914, "abbe_number": 6.8, "onset_of_direct_absorption_at_1_per_μm_eV": 3.06, "onset_above_band_gap_eV": 0.28, "onset_of_direct_absorption_at_10_per_μm_eV": 3.12, "direct_absorption_at_589_nm_per_μm": 0, "efficiency_of_an_ideal_solar_cell_0.5_μm_thick_by_direct_absorption_percent": 3.5}, "structure": {"cell": {"a": 5.936, "b": 11.297, "c": 11.077, "alpha": 95.2, "beta": 102.02, "gamma": 100.78}, "sites": [["C", "2i", 0.006, 0.2586, 0.1003], ["C", "2i", 0.0251, 0.6408, 0.5985], ["C", "2i", 0.0548, 0.6293, 0.9202], ["C", "2i", 0.1576, 0.8488, 0.9547], ["C", "2i", 0.1724, 0.5767, 0.665], ["C", "2i", 0.2389, 0.8052, 0.3259], ["C", "2i", 0.2347, 0.253, 0.1797], ["C", "2i", 0.2479, 0.9232, 0.3008], ["C", "2i", 0.2694, 0.6247, 0.9944], ["C", "2i", 0.3748, 0.844, 0.028], ["C", "2i", 0.3299, 0.0285, 0.6239], ["C", "2i", 0.3358, 0.147, 0.5972], ["C", "2i", 0.3477, 0.7706, 0.6728], ["C", "2i", 0.3393, 0.2726, 0.8737], ["C", "2i", 0.432, 0.7321, 0.0492], ["C", "2i", 0.4158, 0.3537, 0.2137], ["C", "2i", 0.4486, 0.7714, 0.3758], ["C", "2i", 0.457, 0.1297, 0.2878], ["C", "2i", 0.4625, 0.0077, 0.3234], ["H", "2i", 0.0629, 0.4552, 0.1256], ["H", "2i", 0.1108, 0.9351, 0.9386], ["H", "2i", 0.0734, 0.7394, 0.306], ["H", "2i", 0.0882, 0.9529, 0.2621], ["H", "2i", 0.1508, 0.484, 0.6841], ["H", "2i", 0.1544, 0.3938, 0.4528], ["H", "2i", 0.1633, 0.9636, 0.604], ["H", "2i", 0.1752, 0.1748, 0.5552], ["H", "2i", 0.2143, 0.1837, 0.8444], ["H", "2i", 0.3177, 0.5379, 0.0059], ["H", "2i", 0.4134, 0.4427, 0.1857], ["H", "2i", 0.5004, 0.9274, 0.0712], ["O", "2i", 0.2821, 0.3656, 0.8421], ["N", "2i", 0.1314, 0.759, 0.6032], ["N", "2i", 0.2586, 0.1436, 0.2158], ["N", "2i", 0.379, 0.6591, 0.7126], ["Cl", "2i", 0.4358, 0.6213, 0.4036]], "relaxed_in": "r²SCAN+rVV10", "starting_structure": "a measured one from the Crystallography Open Database"}, "ground_state": {"method": "r²SCAN+rVV10", "program": "dft", "energy_above_hull_meV_per_atom": 273, "magnetic_order": "none"}, "notes_on_the_results": {"notes": ["Every transition is moved up by 0.67 eV, which makes the least direct gap 3.06 eV, as in HSE06. The band gap in HSE06 is 2.78 eV, and without phonons nothing is absorbed between the two.", "The transition across r²SCAN+rVV10's least direct gap, at the zone-boundary point k = (0.5, 0, −0.5), is weak: its Kane energy 2|p|²/m is 0.26 eV, as a mean over polarisations. The first transition at that point whose mean Kane energy is 1 eV or more lies 0.42 eV higher. But absorption is strong just above that gap, so the transition across the least direct gap doesn't describe the edge.", "Some polarisation reaches 1 per μm at 3.06 eV, and at 3.17 eV all of them do, a spread of 0.11 eV. The first polarisation lies at 59° from b and the last at 21° from c, 86° apart.", "Up to 10 eV, the mean ε₂, smoothed by 0.1 eV, has 6 peaks, of which the lowest in energy and the most prominent are 4.4 at 3.2 eV, 4.6 at 3.6 eV, 4.1 at 4.2 eV and 3.2 at 6.3 eV.", "Sunlight (AM1.5G) offers 3.3 mA/cm² above the band gap of 2.78 eV, of which a film 500 nm thick on a mirror, with no reflection at its front, absorbs 1.5 by direct transitions. With only the radiative loss of a perfect absorber with that gap, a film's efficiency would be 3.5%.", "The remaining notes are on the crystal's structure and ground state.", "Its volume ends 6% smaller and its cell's c ends 12% shorter than in the measured structure from which it began. The calculation leaves out thermal and zero-point expansion."]}, "run_times": {"this_property": ["HSE06 single point with band energies (72 atoms, 12 k-points, bands at 4 k-points): 72 s on 32 vCPUs (Intel Xeon).", "r²SCAN+rVV10 single point with independent-particle optics (72 atoms, 32 k-points, 288 bands, k·p interpolation between the k-points): 71 s on 16 vCPUs (AMD EPYC).", "r²SCAN+rVV10 single point with independent-particle optics (72 atoms, 32 k-points, 1 k-point for the optics, 93 empty bands): 42 s on 16 vCPUs (AMD EPYC).", "Together these used 69 vCPU-minutes."]}}